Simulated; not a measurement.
{"formula": "Sr3Pb3Cu3O8Cl", "space_group": "Pm", "property": "orbital make-up of the electronic states", "method": {"name": "r²SCAN+U+rVV10 (U = 3 eV on Cu), with Löwdin's projections of the states", "program": "our DFT code", "known_error": "In our tests on eleven compounds of Cr to Ni, VASP's U, which acts on other orbitals than our DFT code's, gave the d states 1 to 9 points more of the valence edge, in one made the lowest empty state another band's, and moved the d states' centre up by up to 0.4 eV and the anion's p down by up to 0.6 in the five where those were compared, while another choice of orbitals often changes a share by 10 to 60% of itself."}, "notes": ["Our DFT code projects the states on free atoms' orbitals, made orthogonal by Löwdin's method, and our own script averages over energy, so counts and shares are approximate.", "A shell's centre is the mean energy of the middle 80% of its filled states, over all its element's atoms, and its marks are the means around their 10% and 90% points. Its count includes its share of the bonds, so a formally empty shell has one too.", "What a shell has below the lowest energy that is counted, as in the 2s bands of N, O and F, is left out, so its count can be short.", "Energies are from the Fermi level, and states are counted down to −12 eV, or −17 for Pb 6s. A shell may have gaps between its marks, so its centre is a mean and needn't be a level. Weight in a distant band can pull a mark far out, and the centre too.", "The U lowers the filled states of the shell that it acts on and raises the empty ones, so these figures depend on its size.", "Densities of states are of both spins, and are converged to about 5%, except beside narrow peaks and in dips. Those at the Fermi level are averaged over about 0.1 eV, so beside a steep edge they take in its tail.", "The rest of the states lies in shells that aren't named, such as most elements' outer s, or in no orbital, as between the atoms. Most metals' empty p shells aren't projected on, so their neighbours' counts and shares take in part of that weight.", "The empty d shell of Sr is projected on for the shares, and not for the counts.", "The d shell of Sr is wide enough to take in part of the neighbours' states, so its weight at the Fermi level can be too high.", "These states are calculated without spin–orbit coupling, which would split Pb 6p.", "The remaining notes are on the crystal's structure and ground state.", "r²SCAN+U+rVV10 can choose the wrong magnetic order, or give one to a crystal that really has none."], "caution": "The crystal's structure or ground state is in some doubt; see the notes after the results.", "structure": {"cell": {"a": 3.856, "b": 3.823, "c": 19.504, "beta": 91.03}, "sites": [["Sr", "1a", 0, 0, 0], ["Sr", "1a", 0.0357, 0, 0.3768], ["Sr", "1a", 0.0525, 0, 0.5515], ["Pb", "1a", 0.0174, 0, 0.1789], ["Pb", "1b", 0.5193, 0.5, 0.8668], ["Pb", "1b", 0.5355, 0.5, 0.6886], ["Cu", "1a", 0.0268, 0, 0.7792], ["Cu", "1b", 0.5094, 0.5, 0.0929], ["Cu", "1b", 0.5437, 0.5, 0.4633], ["O", "1a", 0.1411, 0, 0.6871], ["O", "1a", 0.511, 0, 0.1072], ["O", "1a", 0.5426, 0, 0.454], ["O", "1a", 0.9149, 0, 0.8725], ["O", "1b", 0.0106, 0.5, 0.1061], ["O", "1b", 0.043, 0.5, 0.455], ["O", "1b", 0.4958, 0.5, 0.9791], ["O", "1b", 0.5569, 0.5, 0.5806], ["Cl", "1b", 0.5279, 0.5, 0.2918]], "relaxed_in": "r²SCAN+U+rVV10 (U = 3 eV on Cu)", "starting_structure": "a calculated one from the Materials Project"}, "values": {"filled_shells": {"Pb 6s": {"electrons_per_atom": 1.7, "centre_eV": -7.13, "lower_mark_eV": -9.0, "upper_mark_eV": -1.7}, "Pb 6p": {"electrons_per_atom": 1.2, "centre_eV": -3.9, "lower_mark_eV": -6.5, "upper_mark_eV": -1.6}, "Cu 3d": {"electrons_per_atom": 9.4, "centre_eV": -3.79, "lower_mark_eV": -5.9, "upper_mark_eV": -1.7}, "O 2p": {"electrons_per_atom": 5.1, "centre_eV": -3.24, "lower_mark_eV": -6.2, "upper_mark_eV": -1.3}, "Cl 3p": {"electrons_per_atom": 5.7, "centre_eV": -4.18, "lower_mark_eV": -5.0, "upper_mark_eV": -3.2}}, "states_at_the_fermi_level_per_eV_per_atom": 0.057, "mean_states_per_eV_per_atom_in_ranges_from_the_fermi_level": {"−1.5 to 0 eV": 0.34, "−0.3 to 0 eV": 0.06, "0 to 0.3 eV": 0.034, "0 to 1.5 eV": 0.046}, "shares_at_the_fermi_level_percent": {"O 2p": 46, "Cu 3d": 42, "Pb 6p": 3, "Sr 4d": 1, "Cl 3p": 1, "Pb 6s": 1, "the rest": 8}, "states_at_the_fermi_level_per_eV_per_atom_of_its_element": {"Sr 4d": 0.002, "Pb 6s": 0.002, "Pb 6p": 0.01, "Cu 3d": 0.14, "O 2p": 0.058, "Cl 3p": 0.007}}, "ground_state": {"method": "r²SCAN+U+rVV10", "program": "our DFT code", "energy_above_hull_meV_per_atom": 22, "magnetic_order": "antiferromagnetic"}, "notes_on_the_results": {"notes": ["Within 1.5 eV of the Fermi level the density of states, per eV and atom and averaged over about 0.1 eV, is highest (0.85) at −1.35 eV. Within 1.5 eV of the Fermi level it is lowest (0.029) at +0.20 eV.", "The remaining notes are on the crystal's structure and ground state.", "The electrons with a U may settle in several states, and this is the lowest that a search found in this cell.", "The crystal comes out as a metal with its U, which suits insulators: a U favours moments, and an order of charges or orbitals that would open a gap can be missed."]}, "run_times": {"this_property": ["Our DFT code, r²SCAN+U+rVV10 single point with density of states, 2 runs (36 atoms, 147 k-points, 576-point k-mesh for the density of states, spin-polarised): 25 to 31 min each on 16 vCPUs (Intel Xeon).", "Of these, the runs added for the analysis of the shells (methods run: r²SCAN+U+rVV10) used 6.7 vCPU-hours.", "Of these, the runs added for the analysis of the Fermi level (methods run: r²SCAN+U+rVV10) used 8.3 vCPU-hours.", "A calculation may also rest on runs that weren't added for it."]}}